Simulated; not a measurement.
{"formula": "Mg(NH3)2Cl2", "space_group": "C2/m", "property": "self-trapping of a carrier as a small polaron", "of": {"carrier": "hole"}, "method": {"name": "r²SCAN+rVV10 supercell at one k-point, searched from several distortions in PBEsol, with the carrier's self-interaction avoided by taking its energy from an orbital of the distorted, neutral cell and its forces from a run with a twentieth of it, and corrected for the cell's size", "program": "VASP 6.6.1, with our DFT code for the permittivities, and pydefect 0.10.1 for the correction", "known_error": "In 34 cases in oxides and halides, of which only three were free holes, it agreed with measurement on whether a carrier traps itself."}, "notes": ["The remaining notes are on the crystal's structure and ground state.", "The gap in r²SCAN+rVV10 is typically 20 to 30% too narrow, by our tests."], "caution": "Some of these results are doubtful; see the notes after them.", "values": {"trapping_energy_eV": null}, "structure": {"cell": {"a": 8.066, "b": 8.049, "c": 3.724, "beta": 90.97}, "sites": [["Mg", "2a", 0, 0, 0], ["N", "4i", 0.2654, 0, 0.0079], ["H", "4i", 0.316, 0, 0.7599], ["H", "8j", 0.1851, 0.3989, 0.8645], ["Cl", "4h", 0, 0.2162, 0.5]], "relaxed_in": "r²SCAN+rVV10", "starting_structure": "a calculated one from the Materials Project"}, "ground_state": {"method": "r²SCAN+rVV10", "program": "our DFT code", "energy_above_hull_meV_per_atom": 0, "magnetic_order": "none"}, "notes_on_the_results": {"notes": ["The perfect crystal gains by a distortion that a defect or a carrier set off in another calculation, so it is probably unstable at 0 K, and these numbers are for the undistorted form.", "The supercell has 88 atoms, and its images lie 10.9 Å apart. In that cell, at one mean-value k-point, away from Γ, VASP relaxed four starting distortions with PBEsol, and then with r²SCAN+rVV10 the two lowest that stayed localised. In r²SCAN+rVV10, at that k-point, the undistorted cell's highest filled orbital is 72% on Cl and 26% on N, counting only what lies within spheres about the atoms. The hole's level is the energy of the highest filled orbital of the distorted, neutral cell.", "Self-trapping energy: not settled, since the crystal didn't settle again without the hole.", "In the lowest state whose relaxation finished in r²SCAN+rVV10, the hole gains 0.74 eV over a free one at the valence-band top, and its level lies 2.71 eV above that edge. That energy includes anything that the crystal would gain by the same distortion without the hole. These numbers, and the structure below, are only for information and may be wrong.", "84% of its orbital is on one N. The N's 3 bonds to H, of 1.02 Å, hardly change, and its bond to Mg, of 2.14 Å, lengthens by 1.02 Å. The N moves 0.53 Å relative to those neighbours.", "These energies already include pydefect's correction for the cell's small size, mostly for the ions' polarisation beyond it. It lowers the hole's energy by 0.41 eV and deepens its level by 0.76 eV, but those parts depend on the supercell. The correction uses a high-frequency permittivity of 2.5 to 2.6 by axis, and a static permittivity of 4.0 to 5.5 by axis. The distortion reaches right across the cell, whose far atoms move by 0.20 Å, so a larger cell might change the energy by more than usual.", "The remaining notes are on the crystal's structure and ground state.", "The crystal's relaxation began in space group C2 with 11 atoms in the primitive cell, and ended within 0.03 Å of the higher symmetry of space group C2/m."]}, "run_times": {"this_property": ["Our DFT code, r²SCAN single point, 2 runs (11 atoms): 6 s (72 k-points) and 12 s (320 k-points) on 4 vCPUs (Intel Xeon).", "Our DFT code, r²SCAN single point with band energies, 2 runs (11 atoms, 72 k-points): 7 s (bands at 5 k-points) and 11 s (bands at 151 k-points) on 4 vCPUs (Intel Xeon).", "Our DFT code, r²SCAN DFPT Γ-point phonons, permittivity and Born charges with their ground state (11 atoms, 72 k-points, further k-points of its own for the field's response): 19 s on 16 vCPUs (Intel Xeon).", "pydefect, finite-size charge corrections, 6 runs: 3 to 7 s each on 4 vCPUs (Intel Xeon), summing to 25 s."]}}